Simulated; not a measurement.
{"formula": "Mg2HgZn2Se5", "space_group": "I-4m2", "property": "Pockels effect", "method": {"name": "r²SCAN perturbation theory for χ⁽²⁾, the Raman tensors and the Born charges, and r²SCAN+rVV10 finite displacements for the vibrations at Γ, in a clamped cell at 0 K and at low optical frequency", "program": "The DFT code, with our own scripts for combining those by Veithen, Gonze and Ghosez's formula", "known_error": "In our tests on three crystals whose gaps in r²SCAN are under 1.5 eV, CdSe's r was 0.9 times the measured one, GaAs's 1.4 times, and CuCl's had the wrong sign."}, "notes": ["r is in Voigt's notation, with x, y and z along a, b and c. Symmetry gives the entries that aren't listed, and all change sign in the inverted crystal.", "Each largest value is over all polarisations of the light and directions of the field. The field's sense, which isn't given, is the one that makes r positive, and its parts' signs follow that.", "A field E changes the refractive index n by −n³rE/2.", "The tests that give the known error had no compound of Hg.", "The values leave out spin–orbit coupling.", "The remaining notes are on the crystal's structure and ground state.", "The gap in r²SCAN+rVV10 is typically 20 to 30% too narrow, by our tests."], "caution": "Some of these results are doubtful; see the notes after them.", "values": {"largest_r_pm_per_V": 6.42, "largest_n3r_pm_per_V": 94.0, "largest_n3r_over_the_permittivity_along_the_field_pm_per_V": 8.48, "of_the_largest_r": {"light_polarised": "at θ = 47° from z and φ = 0° from x", "field": "at θ = 74° from z and φ = 0° from x", "electrons_part_pm_per_V": 3.14, "ions_part_pm_per_V": 3.28, "clamped_permittivity_along_the_field": 11.3, "vibrations_that_give_most": [{"frequency_cm-1": 24, "part_pm_per_V": 3.22, "kinetic_energy": "55% on Hg, 28% on Se and 13% on Zn"}]}, "of_the_largest_n3r_over_the_permittivity": {"light_polarised": "at θ = 51° from z and φ = 0° from x", "field": "at θ = 60° from z and φ = 0° from x", "refractive_index": 2.451, "r_pm_per_V": 6.23, "electrons_part_pm_per_V": 3.24, "ions_part_pm_per_V": 2.99, "clamped_permittivity_along_the_field": 10.8, "vibrations_that_give_most": [{"frequency_cm-1": 24, "part_pm_per_V": 2.85, "kinetic_energy": "55% on Hg, 28% on Se and 13% on Zn"}]}, "r_pm_per_V": {"r51": 6.2, "r13": 3.24}, "electrons_parts_pm_per_V": {"r51": 2.87, "r13": 2.68}, "ions_parts_pm_per_V": {"r51": 3.33, "r13": 0.57}, "refractive_indices_for_light_polarised": {"across c": 2.485, "along c": 2.401}}, "structure": {"cell": {"a": 4.123, "c": 29.506}, "sites": [["Mg", "4e", 0, 0, 0.1987], ["Hg", "2a", 0, 0, 0], ["Zn", "4e", 0, 0, 0.3985], ["Se", "2c", 0, 0.5, 0.25], ["Se", "4f", 0, 0.5, 0.0562], ["Se", "4f", 0, 0.5, 0.6475]], "relaxed_in": "r²SCAN+rVV10", "starting_structure": "a calculated one, made by putting other elements into a structure from the Materials Project or the Crystallography Open Database and relaxing it with the learned potential PET-OMat"}, "ground_state": {"method": "r²SCAN+rVV10", "program": "dft", "energy_above_hull_meV_per_atom": 29, "magnetic_order": "none"}, "notes_on_the_results": {"notes": ["The electrons' response keeps r²SCAN's own gap, which is about 1.4 eV on its k-mesh, though a mesh can miss the band edges. The cell is clamped, as above its acoustic resonances, so the part that a piezoelectric strain adds is left out.", "An error of 0.06 eV/Å² in the force constants could change the largest r by up to about 0.90 pm/V.", "The product n³r is largest for about the same light and field as r.", "An error of 0.06 eV/Å² in the force constants could change the r in the largest n³r over the permittivity by up to about 0.80 pm/V."]}, "run_times": {"this_property": ["r²SCAN DFPT Raman tensors and χ⁽²⁾ with their ground state (10 atoms, 49 k-points, 200-point k-mesh for the density and further k-points of its own for the field's response): 5.6 min on 16 vCPUs (AMD EPYC).", "r²SCAN+rVV10 finite-difference Γ-point phonons with their ground state (10 atoms, 128 k-points): 8 s on one H100 GPU.", "r²SCAN DFPT permittivity and Born charges with their ground state (10 atoms, 128 k-points, further k-points of its own for the field's response): 5 s on one H100 GPU.", "Together these used 89 vCPU-minutes and 13 s of an H100."]}}